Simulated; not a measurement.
{"formula": "TlCu2TaS4", "space_group": "Ama2", "property": "spin–orbit splittings at the band edges", "method": {"name": "r²SCAN with spin–orbit coupling", "program": "dft", "known_error": "In our tests on 11 semiconductors with no atom heavier than tellurium, r²SCAN's split-off energies were typically 5% under the measured ones (in Carrier and Wei, arXiv:cond-mat/0403409), while its gaps are usually too narrow, and its spin splittings have had only one test against measurement (Sakano et al., arXiv:1205.3005)."}, "notes": ["The bands, and so the gap, were made self-consistent with spin–orbit coupling, with no atom moved.", "Coordinates of k are in the reciprocal axes of the conventional cell.", "The remaining notes are on the crystal's structure and ground state.", "r²SCAN puts Cu's and Ag's filled d levels too high, so such a compound's gap is typically 0.6 to 1.1 eV too narrow, and can close.", "With spin–orbit coupling a gap in r²SCAN is usually too narrow, so it needn't be nearer the real one than the gap without."], "values": {"r²SCAN_gap_without_the_coupling_eV": 1.99, "r²SCAN_gap_with_the_coupling_eV": 1.72, "valence_top_at": "zone-boundary point k = (0, 1, 0)", "conduction_bottom_at": "near k = (0, 0.75, 0)", "valence_spin_splitting_meV": 0, "valence_spin_splitting_coefficient_α_eV_Å": "under 0.05", "conduction_spin_splitting_meV": 140, "conduction_spin_splitting_coefficient_α_eV_Å": 0.89}, "structure": {"cell": {"a": 7.418, "b": 18.394, "c": 5.521}, "sites": [["Tl", "4b", 0.25, 0.1815, 0], ["Cu", "4a", 0, 0, 0.2263], ["Cu", "4b", 0.25, 0.394, 0.2082], ["Ta", "4b", 0.25, 0.3885, 0.7078], ["S", "4b", 0.25, 0.2909, 0.4538], ["S", "4b", 0.25, 0.493, 0.4713], ["S", "8c", 0, 0.394, 0.9524]], "relaxed_in": "r²SCAN", "starting_structure": "a calculated one from the Materials Project"}, "ground_state": {"method": "r²SCAN", "program": "dft", "energy_above_hull_meV_per_atom": 0, "magnetic_order": "none"}, "notes_on_the_results": {"notes": ["Without the coupling, neither edge is a threefold level that lies clear of the other bands, so no split-off energy is given.", "Spins at the valence edge: the band's two branches lie within 1 meV of each other. Near the zone-boundary point k = (0, 1, 0) they have no splitting that is linear in k, or one with a coefficient under 0.05 eV Å. The fit gives about 0.019, which is too small to be resolved here.", "Spins at the conduction edge: the band's two branches lie 137 meV apart. The edge lies 0.085 Å⁻¹ from the zone-boundary point k = (0, 1, 0), where time reversal makes them meet, and 33 meV lower than the band there. Near that point they part by 2αk, with a linear coefficient α of 0.89 eV Å along [0 1 0], 0.59 along [1 0 0], and next to nothing at right angles to both. The spins keep mostly to one axis, along [1 0 0]. Their component along it makes up 100% of their squared length, with each direction of k weighted by its splitting squared. But the spin–orbit field that splits the branches keeps less to one axis than the spins do, since they follow it more fully along some axes than along others. The field's share, which is the largest α² over the sum of α² along α's three principal axes, is 69%, and counts as the overall share. Rashba's pattern makes up 57% of the spins' squared length, with the same weights."]}, "run_times": {"this_property": ["r²SCAN+SOC single point with band energies (16 atoms, 24 k-points, with a search for the band edges over many further k-points): 92 s on 16 vCPUs (AMD EPYC)."]}}